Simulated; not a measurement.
{"formula": "BaCu2S2", "space_group": "I4/mmm", "property": "lattice thermal conductivity", "of": {"temperature_K": 300}, "method": {"name": "the phonons' Boltzmann equation with three-phonon, four-phonon and isotope scattering, and wave-like tunnelling between branches, on forces from r²SCAN", "program": "The DFT code, phono3py 4.13 and FourPhonon 1.3, with our own scripts for the force constants", "known_error": "In our tests near 300 K, some in PBEsol, crystals that were too anharmonic for this method or had imaginary modes came out at 0.3 to 4 times the measured value."}, "notes": ["The crystal is taken as perfectly ordered, and any mixing of its elements on one kind of site, as in a solid solution, would usually lower the conductivity, and greatly if their masses differ widely.", "Wavevectors q are in the reciprocal axes of the conventional cell.", "The remaining notes are on the crystal's structure and ground state.", "A real form can lie above another if it is made at high pressure or temperature. DFT can also misrank two forms, as r²SCAN puts rutile above anatase, and hcp Co above bcc.", "r²SCAN puts Cu's and Ag's filled d levels too high, so such a compound's gap is typically 0.6 to 1.1 eV too narrow, and can close."], "caution": "Some of these results are doubtful; see the notes after them.", "structure": {"cell": {"a": 3.888, "c": 12.639}, "sites": [["Ba", "2a", 0, 0, 0], ["Cu", "4d", 0, 0.5, 0.25], ["S", "4e", 0, 0, 0.3599]], "relaxed_in": "r²SCAN", "starting_structure": "a calculated one from the Materials Project"}, "values": {"conductivity_W_per_m_K": null}, "ground_state": {"method": "r²SCAN", "program": "dft", "energy_above_hull_meV_per_atom": 19, "magnetic_order": "none"}, "notes_on_the_results": {"notes": ["The conductivity isn't settled, since at 300 K the calculated widths of its phonons are on average 13.0% of their frequencies, and we trust this perturbation theory only up to 8%. Without four-phonon scattering, whose calculated rates are unsure once they are so high, the mean width would be 8.0%. The fitted force constants give no imaginary phonon.", "The solution itself came to 1.40 W/(m K), as a mean over directions. That and the figures below may be far off, and count as no values. In our tests, crystals that were too anharmonic mostly came out at 0.4 to 0.9 times their measured conductivities, but CuI at 4 times. The force constants were fitted to the forces in 102 randomly displaced supercells, with Born charges found by perturbation theory with r²SCAN.", "By direction, the solution came to 1.45 W/(m K) in the plane of a and b, and 1.29 along c.", "The heat capacity is 2.06 MJ/(m³ K). In displacements as large as classical thermal motion's, the cubic forces are 28% of the harmonic ones. The strongest bonds set that figure, which says little of a loosely held atom. Over all the modes, most of which carry little heat, the phonons' widths are on average 13.0% of their frequencies, and would be 8.0% without four-phonon scattering. Four-phonon collisions make 27% of the scattering of those that carry the heat.", "Half of the heat is carried by phonons below 45 cm⁻¹, and nine tenths below 116, in a spectrum that reaches 296 and whose widest gap runs from 128 to 144. Half is carried by free paths of over 15 nm, in modes that hold 0.57% of the heat capacity. Half is carried by phonons that are faster than 2.2 km/s, and half by those that live longer than 5.5 ps. These medians follow whichever modes still carry the heat, so more scattering can raise them.", "By frequency, in steps of 25 cm⁻¹ from zero, the shares of the heat are 29, 30, 23, 4, 6, 0, 0, 1 and 4%, with 4% above 225. By branch, counted from the lowest at each wavevector, the first 6 carry 14, 30, 35, 2, 2 and 1%, and the other 9 together 16%.", "These are the 8 modes with the largest shares of the heat on this mesh of 2,890 wavevectors, each with its number of equivalent wavevectors, its frequency, speed and lifetime, and their joint share: branch 3 at q = (0, 0, 1/5), ×2, 24 cm⁻¹, 4.5 km/s, 80 ps, 7.7%; branch 3 at q = (1/17, 0, 0), ×4, 25 cm⁻¹, 4.8 km/s, 34 ps, 6.9%; branch 2 at q = (1/17, 0, 1/5), ×8, 19 cm⁻¹, 2.4 km/s, 43 ps, 4.0%; branch 3 at q = (1/17, 0, 1/5), ×8, 33 cm⁻¹, 4.3 km/s, 13 ps, 3.8%; branch 2 at q = (1/17, 1/17, 0), ×4, 22 cm⁻¹, 2.9 km/s, 32 ps, 2.0%; branch 3 at q = (2/17, 1/17, 1/5), ×16, 53 cm⁻¹, 3.8 km/s, 5.3 ps, 1.8%; branch 3 at q = (1/17, 1/17, 0), ×4, 30 cm⁻¹, 4.1 km/s, 14 ps, 1.8%; branch 2 at q = (1/17, 1/17, 1/5), ×8, 24 cm⁻¹, 2.7 km/s, 16 ps, 1.6%. The modes nearest Γ also stand for the longer waves that the mesh misses, so their shares, and those of the lowest frequencies, depend on the mesh. The four-phonon rates are sampled at random, so the lifetime and share of a mode that is scattered mostly that way can be far off.", "It would be 50% higher without four-phonon scattering, the same with one isotope of each element, and 1% lower by relaxation times, which treat every collision as resisting the flow. Tunnelling between modes gives 13% of it, or 0.19 W/(m K), which is left out of the shares of the heat above. Our own correction for the longest sound waves, which phono3py's mesh samples poorly, gives 12% of the conductivity. In grains of 100 nm, whose walls scatter every phonon, it is 1.09 W/(m K), or 78% as much. Of the heat in those grains, tunnelling aside, half is carried below 51 cm⁻¹ and nine tenths below 194, and the lowest three branches carry 73%. With the bulk crystal's tunnelling, the conductivity within such a grain is 1.20 W/(m K) along a, 1.20 along b and 0.88 along c. Tunnelling isn't calculated again for the mean values without four-phonon scattering, with one isotope of each element and in grains, but is held at 0.19 W/(m K).", "By the fitted force constants, the lowest optical mode at Γ is 72 cm⁻¹, moving the atoms mostly perpendicular to c, with 53% of its kinetic energy on Ba and 45% on Cu; and the lowest mode of the waves that double the cell, at the zone-boundary point q = (0, 0, 1), is 50 cm⁻¹, moving the atoms mostly perpendicular to c, with 82% of its kinetic energy on Cu and 18% on S.", "At 300 K its phonons are strongly damped. Heat then also shifts their frequencies, which is left out, and can change the value by a third or more.", "A separate calculation of its harmonic spectrum, by frozen waves, found no imaginary mode at its own wavevectors.", "The remaining notes are on the crystal's structure and ground state.", "The crystal lies 19 meV per atom above another structure of this formula, one from our own calculations in space group P2_1/c.", "Another structure of this formula, a measured one (COD 1521193) in space group Pnma, lies 9 meV per atom below the crystal."]}, "run_times": {"this_property": ["Drawing of randomly displaced supercells: 1 s on 4 vCPUs (AMD EPYC).", "r²SCAN single point, 98 runs: from 10 s (25 atoms, 2×2×2 k-mesh) to 40 s (30 atoms, 12 k-points) on 4 vCPUs (AMD EPYC), summing to 35 min.", "r²SCAN single point, 8 runs (30 atoms): from 13 s (18 k-points) to 25 s (36 k-points) on 16 vCPUs (AMD EPYC), summing to 2.3 min.", "r²SCAN DFPT permittivity and Born charges with their ground state (5 atoms, 400 k-points, 2,025-point k-mesh for the density and further k-points of its own for the field's response): 30 s on 16 vCPUs (AMD EPYC).", "phono3py and FourPhonon, phonon Boltzmann transport with three-phonon scattering and randomly sampled four-phonon processes, after a fit of force constants to given forces (5 atoms, 2,890 three-phonon q-points): 2.4 min on 16 vCPUs (AMD EPYC).", "Together these used 3.7 vCPU-hours."]}}